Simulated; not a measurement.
{"formula": "Ca2CrAsO6", "space_group": "P2_1/m", "property": "dielectric response", "method": {"name": "r²SCAN+U (U = 1 eV on Cr) finite displacements for the vibrations and the Born charges, by forces and Berry phases, and HSE06 perturbation theory for the electronic permittivity, at 0 K, in its magnetic order", "program": "dft", "known_error": "In our tests of this method on magnetic insulators in which HSE06 gave a value, most of them with a U, the electronic permittivity was typically 5% from the measured one (12 crystals, whose mean errors reached 10%), and the static one typically 7% (15, many measured at room temperature, whose mean errors reached 21%)."}, "notes": ["Perturbation theory here doesn't take r²SCAN with spin, so the electronic permittivity is HSE06's, on the same structure.", "The indices and the reflectance, at normal incidence, hold well below the gap and above the vibrations, and the polarisability is by Clausius and Mossotti's relation. A single permittivity is a mean over directions, and the single index and the reflectance follow from the mean electronic permittivity. The principal indices are listed lowest first, and the birefringence is their spread.", "Tensors have x along a and y in the plane of a and b, and a Born tensor is that of the atom at its site's listed position, with a row for each direction of the field. An element's sites are numbered in the structure's order.", "The listed frequencies are harmonic, at Γ and transverse, with each degenerate set given once. Stability away from Γ wasn't calculated.", "The remaining notes are on the crystal's structure and ground state.", "In our tests on oxides, the gap in r²SCAN with a U missed measured ones by 0.5 eV on average, and was about as often too wide as too narrow.", "r²SCAN+U can choose the wrong magnetic order, or give one to a crystal that really has none."], "structure": {"cell": {"a": 5.267, "b": 7.567, "c": 5.312, "beta": 90.02}, "sites": [["Ca", "2e", 0.0127, 0.25, 0.4541], ["Ca", "2e", 0.5003, 0.25, 0.9637], ["Cr", "2a", 0, 0, 0], ["As", "2d", 0.5, 0, 0.5], ["O", "2e", 0.5788, 0.25, 0.5156], ["O", "2e", 0.9373, 0.25, 0.0132], ["O", "4f", 0.2233, 0.0368, 0.6945], ["O", "4f", 0.3082, 0.0366, 0.2222]], "relaxed_in": "r²SCAN+U (U = 1 eV on Cr)", "starting_structure": "a guess, made by putting other elements into a known structure and scaling its cell"}, "values": {"static_permittivity": 53.7, "electronic_permittivity": 4.21, "ionic_permittivity": 49.5, "refractive_index": 2.05, "principal_refractive_indices": [2.033, 2.035, 2.09], "birefringence": 0.056, "reflectance_below_the_gap": 0.119, "electronic_polarisability_Å3_per_formula_unit": 13.1, "static_permittivity_tensor": [[15.0, 0, 0.6], [0, 131, 0], [0.6, 0, 15.2]], "electronic_permittivity_tensor": [[4.14, 0, 0], [0, 4.37, 0], [0, 0, 4.14]], "born_charges_e": [{"site": "Ca1", "mean": 2.47, "tensor": [[2.52, 0, 0.15], [0, 2.43, 0], [0.15, 0, 2.45]]}, {"site": "Ca2", "mean": 2.49, "tensor": [[2.52, 0, -0.11], [0, 2.45, 0], [-0.15, 0, 2.49]]}, {"site": "Cr", "mean": 3.67, "tensor": [[3.46, 0.32, -0.28], [-0.38, 4.06, 0.09], [0.2, 0.04, 3.48]]}, {"site": "As", "mean": 5.26, "tensor": [[5.05, -0.46, 0.45], [0.57, 5.68, 0.12], [-0.39, 0.06, 5.06]]}, {"site": "O1", "mean": -2.4, "tensor": [[-1.83, 0, 0], [0, -3.72, 0], [0.1, 0, -1.63]]}, {"site": "O2", "mean": -2.49, "tensor": [[-1.77, 0, -0.03], [0, -4.07, 0], [-0.09, 0, -1.63]]}, {"site": "O3", "mean": -2.25, "tensor": [[-2.5, -0.01, 0.72], [-0.04, -1.7, 0.06], [0.85, 0.05, -2.54]]}, {"site": "O4", "mean": -2.25, "tensor": [[-2.47, 0.04, -0.82], [-0.04, -1.72, 0.04], [-0.75, 0.06, -2.57]]}], "infrared_active_frequencies_cm-1": [71, 158, 168, 176, 180, 197, 224, 230, 235, 251, 273, 291, 294, 307, 313, 331, 355, 360, 366, 380, 413, 419, 434, 436, 463, 488, 547, 547, 607, 631, 638, 648, 662], "permittivity_that_each_adds": [38.6, 0.61, 0.7, 0.37, 0.09, 0.18, 1.26, 0.64, 0.58, 0.05, 0.06, 0.52, 0.66, 0.29, 0.48, 0.19, 0.87, 0.01, 0.62, 0.64, 0.2, 0.04, 0.26, 0.12, 0.07, 0.21, 0.0, 0.08, 0.49, 0.0, 0.33, 0.0, 0.25], "other_optical_frequencies_cm-1": [165, 168, 183, 196, 200, 223, 246, 255, 264, 289, 342, 344, 360, 371, 449, 500, 510, 516, 534, 561, 571, 725, 753, 780], "highest_polar_longitudinal_frequency_cm-1": 784}, "ground_state": {"method": "r²SCAN+U", "program": "dft", "energy_above_hull_meV_per_atom": 108, "magnetic_order": "antiferromagnetic"}, "notes_on_the_results": {"notes": ["Of the 49.5 that the ions add to the mean permittivity, 38.6 comes from the vibration at 71 cm⁻¹ (kinetic energy 67% As and 28% O). The polar vibrations' mean frequency, weighted by what each adds and taken over inverse squares, is 80 cm⁻¹.", "The lowest optical vibration's kinetic energy is 67% As and 28% O, and the highest one's 100% O.", "The structure's symmetry forbids piezoelectricity.", "For comparison, the crystal was relaxed again and calculated wholly in PBEsol, with a U of 2.8 eV on Cr. Its volume there is 0.4% smaller. Its gap on the k-mesh is then 1.38 eV. That gives a mean electronic permittivity of 5.23 and a static one of 32.1, with the lowest vibration at 106 cm⁻¹. That relaxation, and any run in PBEsol with phonons or Berry phases, count in this record's times, but not in its values."]}, "run_times": {"this_property": ["r²SCAN+U finite-difference Γ-point phonons with their ground state (20 atoms, 72 k-points, spin-polarised): 12 min on 16 vCPUs (Intel Xeon).", "r²SCAN+U single point with Berry-phase polarisation, 35 runs (20 atoms, 144 k-points, spin-polarised): 17 to 65 s each on 16 vCPUs, summing to 22 min.", "HSE06 single point (20 atoms, 24 k-points, spin-polarised): 51 s on 16 vCPUs (Intel Xeon).", "HSE06 DFPT permittivity and Born charges with their ground state (20 atoms, 24 k-points, further k-points of its own for the field's response, spin-polarised): 7.2 min on 32 vCPUs (Intel Xeon).", "PBEsol+U single point (20 atoms, 54 k-points, spin-polarised): 28 s on 4 vCPUs (Intel Xeon).", "PBEsol+U single point (20 atoms, 200 k-points, spin-polarised): 22 s on 16 vCPUs (Intel Xeon).", "PBEsol+U relaxation (20 atoms, 54 k-points, spin-polarised, 6 steps): 18 s on 16 vCPUs (Intel Xeon).", "PBEsol+U single point with band energies, 4 runs (20 atoms, 200 k-points, spin-polarised): from 33 s (bands at 45 k-points) to 56 s (bands at 153 k-points) on 16 vCPUs (Intel Xeon), summing to 2.8 min.", "PBEsol+U DFPT Γ-point phonons, permittivity and Born charges with their ground state (20 atoms, 72 k-points, further k-points of its own for the field's response, spin-polarised): 2.6 min on 16 vCPUs (Intel Xeon).", "Together these used 15 vCPU-hours."]}}